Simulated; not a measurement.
{"formula": "CaVSi4O10", "space_group": "P4/ncc", "property": "orbital make-up of the electronic states", "method": {"name": "r²SCAN+U (U = 1 eV on V), with Löwdin's projections of the states", "program": "our DFT code", "known_error": "In our tests on eleven compounds of Cr to Ni, VASP's U, which acts on other orbitals than our DFT code's, gave the d states 1 to 9 points more of the valence edge, in one made the lowest empty state another band's, and moved the d states' centre up by up to 0.4 eV and the anion's p down by up to 0.6 in the five where those were compared, while another choice of orbitals often changes a share by 10 to 60% of itself."}, "notes": ["Our DFT code projects the states on free atoms' orbitals, made orthogonal by Löwdin's method, and our own script averages over energy, so counts and shares are approximate.", "A shell's centre is the mean energy of the middle 80% of its filled states, over all its element's atoms, and its marks are the means around their 10% and 90% points. Its count includes its share of the bonds, so a formally empty shell has one too.", "Energies are from the valence-band top, and states are counted down to −12 eV. A shell may have gaps between its marks, so its centre is a mean and needn't be a level. Weight in a distant band can pull a mark far out, and the centre too.", "The U lowers the filled states of the shell that it acts on and raises the empty ones, so these figures depend on its size.", "The shares of the highest filled and the lowest empty state are means over any states that are degenerate with them. Those within 0.3 eV can differ, since a flatter band nearby can outweigh that state.", "The rest of the states lies in shells that aren't named, such as most elements' outer s, or in no orbital, as between the atoms. Most metals' empty p shells aren't projected on, so their neighbours' counts and shares take in part of that weight.", "The empty d shell of Ca is projected on for the shares, and not for the counts.", "The d shell of Ca is wide enough to take in part of the neighbours' states, so its weight in the filled states can be too high.", "The remaining notes are on the crystal's structure and ground state.", "In our tests on oxides, the gap in r²SCAN with a U missed measured ones by 0.5 eV on average, and was about as often too wide as too narrow.", "r²SCAN+U can choose the wrong magnetic order, or give one to a crystal that really has none."], "caution": "Some of these results are doubtful; see the notes after them.", "structure": {"origin_choice": 2, "cell": {"a": 7.425, "c": 15.172}, "sites": [["Ca", "4b", 0.75, 0.25, 0], ["V", "4c", 0.25, 0.25, 0.0744], ["Si", "16g", 0.0019, 0.0804, 0.3522], ["O", "8f", 0.5448, 0.4552, 0.25], ["O", "16g", 0.0021, 0.2029, 0.8721], ["O", "16g", 0.0029, 0.645, 0.4182]], "relaxed_in": "r²SCAN+U (U = 1 eV on V)", "starting_structure": "a calculated one from the Materials Project"}, "values": {"filled_shells": {"V 3d": {"electrons_per_atom": 3.4, "centre_eV": -1.08, "lower_mark_eV": -5.6, "upper_mark_eV": 0.0}, "Si 3p": {"electrons_per_atom": 0.9, "centre_eV": -7.77, "lower_mark_eV": -10.4, "upper_mark_eV": -4.9}, "O 2p": {"electrons_per_atom": 5.1, "centre_eV": -5.72, "lower_mark_eV": -9.5, "upper_mark_eV": -3.7}}, "shares_within_0.3_eV_of_the_valence_band_top_percent": {"V 3d": 87, "O 2p": 10, "Si 3p": 1, "Ca 3d": 1, "the rest": 1}, "shares_within_0.3_eV_of_the_conduction_band_bottom_percent": {"V 3d": 91, "O 2p": 5, "Ca 3d": 1, "Si 3p": 1, "the rest": 2}, "shares_of_the_highest_filled_state_percent": {"V 3d": 84, "O 2p": 13, "Si 3p": 1, "Ca 3d": 1, "the rest": 1}, "shares_of_the_lowest_empty_state_percent": {"V 3d": 91, "O 2p": 5, "Ca 3d": 2, "Si 3p": 1, "the rest": 1}}, "ground_state": {"method": "r²SCAN+U", "program": "our DFT code", "energy_above_hull_meV_per_atom": 66, "magnetic_order": "antiferromagnetic"}, "notes_on_the_results": {"notes": ["What a shell has below the lowest energy that is counted, as in the 2s bands of N, O and F, is left out, so its count can be short. That limit may run through a band here, so the marks and centres of Si 3p may depend on it.", "The remaining notes are on the crystal's structure and ground state.", "A distortion to a lower symmetry strains the crystal by up to 0.2% and shifts atoms by up to 0.07 Å, which is averaged out in the structure that is given."]}, "run_times": {"this_property": ["Our DFT code, r²SCAN+U single point with density of states, 2 runs (128 atoms, 36 k-points, 128-point k-mesh for the density of states, spin-polarised): 34 to 38 min each on 32 vCPUs (AMD EPYC).", "Of these, the runs added for the analysis of the shells (methods run: r²SCAN+U) used 20 vCPU-hours.", "Of these, the runs added for the analysis of the band edges (methods run: r²SCAN+U) used 18 vCPU-hours.", "A calculation may also rest on runs that weren't added for it."]}}